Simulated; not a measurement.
{"formula": "CrN", "space_group": "Pmmn", "property": "the optical frequencies, with the atoms that move in each", "method": {"name": "lattice dynamics at Γ, starting from the crystal as relaxed in rev-vdW-DF2", "program": "VASP 6.6.1", "run_in": "rev-vdW-DF2", "as_run": ["VASP calculated the vibrations at Γ from displacements in rev-vdW-DF2, for the relaxed crystal, in its magnetic order."], "in_general": "The harmonic frequencies at the zone centre of the primitive cell are calculated in the ground state's own method and magnetic order, for a metal or an insulator. They leave out the longitudinal shift, anharmonicity and the rest of the zone, so they can't show that a crystal is stable. Against 15 or more crystals' measurements, r²SCAN's and HSE06's highest frequency was typically 2 or 3% off, more if soft. Our DFT code gives the force constants, or VASP the forces on displaced atoms, from which our own scripts take them. The scripts impose the crystal's symmetry and the acoustic sum rule, and find the modes."}, "notes": ["VASP calculated the vibrations at Γ from displacements in rev-vdW-DF2, for the relaxed crystal, in its magnetic order."], "structure": {"origin_choice": 2, "cell": {"a": 2.984, "b": 4.06, "c": 2.837}, "sites": [["Cr", "2a", 0.25, 0.25, 0.203], ["N", "2b", 0.25, 0.75, 0.2873]], "relaxed_in": "rev-vdW-DF2", "starting_structure": "a measured one from the Crystallography Open Database"}, "values": {"lowest_optical_vibration_at_Γ_in_cm⁻¹": 215, "highest_vibration_at_Γ_without_the_longitudinal_shift_in_cm⁻¹": 544}, "notes_on_the_results": {"notes": ["Optical vibrations at Γ in cm⁻¹, each with the element that has the largest share of its kinetic energy: 215 (93% Cr), 218 (79% N), 218 (99% Cr), 243 (97% Cr), 367 (79% N), 380 (99% N), 448 (79% N), 477 (93% N), 544 (97% N).", "Each element's frequency in cm⁻¹, if one of its atoms moved in every primitive cell, all in step, with the other atoms held, as a root mean square over sites and directions: Cr 207 and N 397. That leaves out the forces between an atom and its own copies, the nearest 2.8 Å away, so an atom that moved alone could be far faster. The root mean square of all the frequencies at Γ, with the three acoustic ones as zero, is 317 cm⁻¹."]}, "run_times": {"this_calculation": ["VASP, rev-vdW-DF2 forces in one displaced cell for Γ phonons, 6 runs (8 atoms, 1,274 k-points, spin-polarised): 4.9 to 24 min each on 16 vCPUs (AMD EPYC), summing to 68 min."]}}